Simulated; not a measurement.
{"formula": "ZnInCl3", "space_group": "Cc", "property": "effective masses", "method": {"name": "r²SCAN+rVV10 without spin–orbit coupling or phonons, as the bare bands' conductivity masses, averaged over each edge's carriers at 300 K", "program": "The DFT code and BoltzTraP2 26.3.1", "known_error": "In our tests against HSE06 with spin–orbit coupling, r²SCAN's mean masses were 8% off for the electrons of 12 semiconductors and 13% off for the holes of nine, which were mostly too light."}, "notes": ["A carrier's mass is the harmonic mean over directions.", "The distance to the next band is the least at one k-point, among the states within 0.1 eV of the edge.", "Spin–orbit coupling on its heavy atoms can change the masses markedly.", "Coordinates of k are in the reciprocal axes of the conventional cell.", "The remaining notes are on the crystal's structure and ground state.", "The gap of a halide in r²SCAN+rVV10 is typically 25 to 35% too narrow, by our tests."], "caution": "The crystal's structure or ground state is in some doubt; see the notes after the results.", "values": {"electron_mass_mₑ": 1.6, "electron_masses_by_direction_mₑ": {"at 7° from [101]": 1.1, "along b": 1.3, "at 18° from [10−1]": 5.2}, "electron_density_of_states_mass_mₑ": 4.7, "effective_density_of_conduction_states_at_300_K_per_cm3": 2.6e+20, "conduction_bottom_at": "near k = (0, 0.86, 0)", "distance_to_the_next_conduction_band_eV": 0.06, "hole_mass_mₑ": 2.3, "hole_masses_by_direction_mₑ": {"along b": 1.5, "along a": 1.7, "normal to the ab plane": 16}, "hole_density_of_states_mass_mₑ": 4.7, "effective_density_of_valence_states_at_300_K_per_cm3": 2.6e+20, "valence_top_at": "zone-boundary point k = (0, 1, 0)", "distance_to_the_next_valence_band_eV": 0.0}, "structure": {"cell": {"a": 8.374, "b": 9.831, "c": 6.874, "beta": 102.53}, "sites": [["Zn", "4a", 0, 0.0558, 0], ["In", "4a", 0.0827, 0.3412, 0.5429], ["Cl", "4a", 0.169, 0.0351, 0.7821], ["Cl", "4a", 0.2828, 0.4143, 0.9485], ["Cl", "4a", 0.415, 0.2336, 0.5283]], "relaxed_in": "r²SCAN+rVV10", "starting_structure": "a calculated one from the Alexandria database"}, "ground_state": {"method": "r²SCAN+rVV10", "program": "dft", "energy_above_hull_meV_per_atom": 15, "magnetic_order": "none"}, "notes_on_the_results": {"notes": ["The remaining notes are on the crystal's structure and ground state.", "The crystal's relaxation began in space group P1 with 10 atoms in the primitive cell, and ended within 0.03 Å of the higher symmetry of space group Cc.", "The crystal's strongest bonds, judged by their lengths, formed layers before its relaxation, and now form a three-dimensional network."]}, "run_times": {"this_property": ["r²SCAN+rVV10 single point with band energies, 5 runs (10 atoms, 36 k-points): from 15 s (bands at 106 k-points) to 43 s (bands at 320 k-points) on 16 vCPUs (Intel Xeon), summing to 2.2 min.", "r²SCAN+rVV10 single point with band energies (10 atoms, 36 k-points, bands at 2 k-points): 16 s on 4 vCPUs (Intel Xeon).", "BoltzTraP2, band interpolation and Boltzmann transport (10 atoms, 4 bands, 638 irreducible k-points): 13 s on 4 vCPUs (AMD EPYC).", "Together these used 38 vCPU-minutes."]}}